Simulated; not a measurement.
{"formula": "Mg3CdTe4", "space_group": "P-4m2", "property": "point defect", "of": {"defect": "Yb on Cd's site"}, "method": {"name": "r²SCAN+rVV10 supercell at one k-point, searched from several starting structures in PBEsol, corrected for its size, and set against HSE06's band edges", "program": "VASP 6.6.1, with our DFT code for the band edges and the permittivity, and pydefect 0.10.1 for the correction", "known_error": "Levels of a 4f shell weren't checked against measurement, but in r²SCAN Eu's lay 1.1 and 2.9 eV nearer the valence band, in two crystals, than an empirical model of spectra puts them; formation energies were 0.5 eV off for Schottky and Frenkel pairs, nearly all in halides, and a like calculation of neutral oxygen vacancies was 0.8 eV off."}, "notes": ["Charges from +4 to −2 were calculated, in a supercell of 48 atoms whose images lie 10.2 Å apart. There, at one mean-value k-point, away from Γ, VASP relaxed 19 defect structures with PBEsol, and then, with r²SCAN+rVV10, the best at each charge that the defect held. A relaxation stops, often at its first step in the second functional, once it is predicted to gain under 4 meV more in the first or 8 meV in the second, and that gain is counted. One that runs out of steps may have up to 50 meV left. The size correction (after Kumagai and Oba) uses a static permittivity of 7.8 to 7.9 by axis.", "An electron that might trap itself beside it wasn't sought. Only the nearest neighbours are listed, so longer bonds may be left out.", "The remaining notes are on the crystal's structure and ground state.", "The gap in r²SCAN+rVV10 is typically 20 to 30% too narrow, by our tests.", "With spin–orbit coupling a gap in r²SCAN+rVV10 is usually too narrow, so it needn't be nearer the real one than the gap without."], "caution": "Some of these results are doubtful; see the notes after them.", "structure": {"cell": {"a": 4.571, "c": 12.894}, "sites": [["Mg", "1a", 0, 0, 0], ["Mg", "2f", 0.5, 0.5, 0.2484], ["Cd", "1d", 0, 0, 0.5], ["Te", "2g", 0, 0.5, 0.1243], ["Te", "2g", 0, 0.5, 0.6285]], "relaxed_in": "r²SCAN+rVV10", "starting_structure": "a calculated one, made by putting other elements into a structure from the Materials Project or the Crystallography Open Database and relaxing it with the learned potential PET-OMat"}, "values": {"stable_charges": null, "transition_levels": null, "formation_energy_with_fermi_level_at_valence_band_top_eV": null, "formation_energy_with_fermi_level_in_mid_gap_eV": null}, "ground_state": {"method": "r²SCAN+rVV10", "program": "our DFT code", "energy_above_hull_meV_per_atom": 2, "magnetic_order": "none"}, "notes_on_the_results": {"notes": ["The band edges are HSE06's, by our DFT code, 2.8 eV apart. Aligned by the mean electrostatic potential, HSE06's valence-band top lies 0.27 eV below r²SCAN+rVV10's, and its conduction-band bottom 0.06 eV above r²SCAN+rVV10's, whose gap is 2.44 eV with the supercell's settings. These values leave out spin–orbit coupling, which narrows the ground state's gap by 0.25 eV. Unless it is said below, a deep level stays put while those edges move, so its depth changes by that edge's shift.", "The defect's levels aren't settled, since at a charge of +4, +2 and +1 a run didn't finish or didn't settle.", "The study goes on without counting those runs of the defect, so none of the numbers below is settled. That leaves no calculated state at a charge of +4 and +2, though one there may be stable. It may lie far lower, so any formation energy below may be far too high, and any charge beyond those that were calculated is a guess. As the Fermi level rises through the gap, the defect's charge goes from +1 to 0. (+1/0) lies 2.46 eV above the valence-band top and 0.31 eV below the conduction-band bottom: its hole traps itself on a single Yb (one with 4 Te neighbours). That comes from the closed shell's own orbital, counted from the band edge, which avoids the self-interaction that spreads such a carrier. This level moves with that edge, so HSE06's shift is no part of its depth.", "At a charge of 0, it has 4 Te at 2.99 Å, where Cd had 4 Te at 2.82 Å. At a charge of +1 the defect has the trapped hole. 100% of its orbital is on one Yb. The Yb's 4 bonds to Te, of 2.99 Å, shorten by 0.02 Å.", "Formation energy, not settled: −0.07 eV with the Fermi level in mid-gap (−1.46 eV at the valence-band top and 1.01 eV at the conduction-band bottom), under the conditions of growth that favour the defect most, with chemical potentials, counted from the elements at 0 K, of −2.65 eV for Yb and 0.00 eV for Cd, in equilibrium with solid MgTe from the Materials Project and solid YbTe from the Materials Project. Where the energy is below zero, the defect would form until it had moved the Fermi level. These energies put the crystal 2 meV per atom above its competing phases of other formulas, which is within the functional's error, so it is taken as level with them, which narrows the chemical potentials' range or fixes them.", "At a charge of +1 the defect can capture an electron from the conduction-band bottom, which frees 0.31 eV. Its luminescence isn't settled, since its levels aren't, so these numbers are only for information. The atoms then move, by 2.1 amu^½ Å in mass-weighted distance, and give 0.14 eV to phonons, so the emission peaks at 0.17 eV. Of that relaxation, 0.09 eV is the correction for the cell's size, mostly for the ions' polarisation beyond it. The motion and its forces are only those within the cell. They relax too little within the cell for the phonons' energy to be told from noise, but by a classical estimate the band is 0.20 eV wide at half its height at 300 K. As it came, that energy is 27 meV, for a Huang–Rhys factor of 5.2, which is only for information. The two states' parabolas cross 0.05 eV up, which is the classical barrier to capture without light. Any error in HSE06's gap passes into these energies.", "At a charge of +4, +2 and +1 at least one starting structure didn't settle, or rearranged the whole cell, and is left out. Where Yb has a partly filled d or f shell, its levels are less sure, since r²SCAN misplaces such a shell. Spin–orbit coupling is left out, though it is strong in the f shell of Yb."]}, "run_times": {"this_property": ["Our DFT code, r²SCAN single point, 2 runs (8 atoms): 7 s (32 k-points) and 13 s (128 k-points) on 4 vCPUs (Intel Xeon).", "Our DFT code, r²SCAN single point with band energies, 3 runs (8 atoms): from 9 s (32 k-points, bands at 3 k-points) to 15 s (147 k-points, bands at 4 k-points) on 4 vCPUs, summing to 38 s.", "Our DFT code, HSE06 single point with band energies (8 atoms, 36 k-points, bands at 2 k-points): 54 s on 16 vCPUs (AMD EPYC).", "Our DFT code, r²SCAN DFPT Γ-point phonons, permittivity and Born charges with their ground state (8 atoms, 72 k-points, further k-points of its own for the field's response): 49 s on 16 vCPUs (AMD EPYC).", "pydefect, finite-size charge corrections, 22 runs: 2 to 4 s each on 4 vCPUs, summing to 51 s.", "Its runs, timed or not, include those on the perfect crystal, and any on an element, but not those behind its hull of competing phases."]}}